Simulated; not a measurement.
{"formula": "Rb2CoSe2", "space_group": "Ibam", "property": "electric field gradients and quadrupole couplings", "method": {"name": "r²SCAN+rVV10", "program": "dft", "known_error": "In our tests on 74 crystals, none a known magnet or with a U, 83 quadrupole couplings lay typically 10% from the measured ones, but small ones can be far off, and in four salts with nearly degenerate d orbitals Fe's Mössbauer splittings were mostly 1.6 to 3 times too large."}, "notes": ["The gradients are for atoms at rest. Vzz is the tensor's principal value of largest size. A coupling is the size of eQVzz/h, for the isotope's tabulated quadrupole moment Q (Stone, IAEA, INDC(NDS)-0833, 2021).", "The gradients are those of the magnetic state, whose order, uneven filling of the orbitals or slight distortion can give a site a gradient or an asymmetry that the structure's symmetry forbids. Where it makes a site's atoms differ, the largest is given. An NQR line leaves out the hyperfine field of that order, which would split it.", "The remaining notes are on the crystal's structure and ground state.", "Without a U, the gap in r²SCAN+rVV10 of a compound with moments on an open d shell can be several times too narrow.", "r²SCAN+rVV10 can choose the wrong magnetic order, or give one to a crystal that really has none."], "caution": "Some of these results are doubtful; see the notes after them.", "structure": {"cell": {"a": 7.102, "b": 13.575, "c": 6.419}, "sites": [["Rb", "8j", 0.166, 0.3538, 0], ["Co", "4a", 0, 0, 0.25], ["Se", "8j", 0.1782, 0.099, 0]], "relaxed_in": "r²SCAN+rVV10", "starting_structure": "a calculated one from the Materials Project"}, "values": {"sites": {"Rb": {"Vzz_1e21_V_per_m2": -2.68, "asymmetry": 0.57, "isotope": "87Rb", "quadrupole_coupling_size_MHz": 8.64, "highest_NQR_line_MHz": 4.55}, "Co": {"Vzz_1e21_V_per_m2": -1.58, "asymmetry": 0.87, "Vzz_axis": "along c", "isotope": "59Co", "quadrupole_coupling_size_MHz": 16.0, "highest_NQR_line_MHz": 3.15}, "Se": {"Vzz_1e21_V_per_m2": -9.08, "asymmetry": 0.05}}}, "ground_state": {"method": "r²SCAN+rVV10", "program": "dft", "energy_above_hull_meV_per_atom": 0, "magnetic_order": "antiferromagnetic"}, "notes_on_the_results": {"notes": ["By Löwdin's projections, Co's d orbitals hold 7.53 electrons, and dxy + dx²−y² − (dxz + dyz)/2 − dz² is −0.01, with z along the axis of Vzz. These counts move charge from anions to cations, so they compare only between sites with like neighbours, and to about 0.03 electron. A positive imbalance makes Vzz more positive, but uneven p orbitals, which aren't counted, often outweigh it.", "Where the asymmetry is near 1, Vzz's sign and axis say little."]}, "run_times": {"this_property": ["r²SCAN+rVV10 single point with electric field gradients (10 atoms, 128 k-points, spin-polarised): 43 s on 16 vCPUs (AMD EPYC).", "r²SCAN+rVV10 single point (10 atoms, 128 k-points, spin-polarised): 47 s on 16 vCPUs (AMD EPYC).", "Together these used 24 vCPU-minutes."]}}